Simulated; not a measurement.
{"formula": "AlCr2S4", "space_group": "Fd-3m", "property": "magnetocrystalline anisotropy and orbital moments", "method": {"name": "r²SCAN with spin–orbit coupling, by second variation with a local stand-in for r²SCAN's exchange–correlation kernel in the spins' response", "program": "dft", "known_error": "We haven't tested its orbital moments against measurements."}, "notes": ["These values belong to the calculated collinear order, which may well not be the real one, and another order would have others.", "Orbital moments are means over a site's atoms, within atomic spheres, in second variation, and positive where parallel to the atom's spin.", "The finest k-mesh has 216 points, with 143 empty bands and a smearing of 0.1 eV.", "The remaining notes are on the crystal's structure and ground state.", "Without a U, r²SCAN can turn an insulating sulfide or selenide with moments into a metal, as r²SCAN did GaV₄S₈ in our tests, though most such metals had no gap in HSE06 either.", "r²SCAN can give a metal moments that are too large, or that the real one lacks, and can choose the wrong order."], "caution": "The crystal's structure or ground state is in some doubt; see the notes after the results.", "structure": {"origin_choice": 2, "cell": {"a": 10.044}, "sites": [["Al", "8a", 0.125, 0.125, 0.125], ["Cr", "16d", 0.5, 0.5, 0.5], ["S", "32e", 0.2563, 0.2563, 0.2563]], "relaxed_in": "r²SCAN", "starting_structure": "a calculated one from the Alexandria database"}, "values": {"anisotropy_constant_MJ_per_m3": null, "spin_magnetisation_T": 0.63, "orbital_moments_μB": {"spins along a": {"Cr": -0.019}}}, "ground_state": {"method": "r²SCAN", "program": "dft", "energy_above_hull_meV_per_atom": 28, "magnetic_order": "ferromagnetic", "kind_of_order_is_decided_in_this_method": false}, "notes_on_the_results": {"notes": ["Spin–orbit coupling is added to the collinear state by second variation. In r²SCAN the spin moments within atomic spheres are Al 0.04, Cr 3.09, S −0.05 μB.", "The crystal and its order are cubic, so to second order in the coupling no direction is favoured. The fourth-order constant that is left isn't calculated. In a metal it is usually some hundredths of a MJ/m³, but can be much more where an atom has a large orbital moment.", "The remaining notes are on the crystal's structure and ground state.", "The magnetic order is undecided, since the lowest states are too close to rank with confidence."]}, "run_times": {"this_property": ["r²SCAN single point with force-theorem magnetic anisotropy (14 atoms, 6×6×6 k-mesh, spin-polarised): 19 s on 16 vCPUs (AMD EPYC)."]}}